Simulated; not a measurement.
{"formula": "Rb2PuAs2O6", "space_group": "C2/m", "property": "relaxed structure and formation energy", "method": {"name": "r²SCAN", "program": "dft", "known_error": "On compounds of Pa to Cm in our tests, with or without rVV10, it missed over 50 measured formation enthalpies by 0.07 to 0.08 eV per atom and 147 volumes by 2.2% on average."}, "notes": ["A learned potential took the relaxation's first steps, and DFT finished it. No distortion of lower symmetry was looked for, except any that an order of spins or orbitals brings, so the crystal may be unstable against one.", "The values with spin–orbit coupling rest on a further run, with no atom moved and the spins started along c. All the others leave it out. With Pa to Cm we haven't tested the coupling's effect on the formation energy against measurement, and it can differ much between functionals and between programs.", "The hull is built from a list of measured and predicted phases of these elements, in the same method. Most of those were relaxed by a learned potential and then loosely by DFT, which in a few left the potential's cell as it was.", "In our tests the cohesive energies of Th to Cm missed by up to 1 eV per atom.", "The density takes Pu's mass number as 244.", "A label such as O1 counts that element's sites, in the structure's order.", "Our list of phases has no other structure of this formula, so none was compared.", "A partly filled 5f shell has several states in r²SCAN, and a calculation can end in one that is up to 0.1 eV per atom above the lowest, with another gap and another ranking of the magnetic orders.", "The moments on plutonium are the spins alone, without the orbital moment, which opposes the spin and is usually as large or larger. The real moments on plutonium, and their order, may be quite different, or they may vanish.", "Plutonium has no stable isotope, so this crystal is radioactive.", "With spin–orbit coupling a gap in r²SCAN is usually too narrow, so it needn't be nearer the real one than the gap without.", "r²SCAN can choose the wrong magnetic order, or give one to a crystal that really has none."], "caution": "Some of these results are doubtful; see the notes after them.", "structure": {"cell": {"a": 10.332, "b": 6.002, "c": 7.339, "beta": 90.03}, "sites": [["Rb", "4i", 0.3329, 0, 0.794], ["Pu", "2a", 0, 0, 0], ["As", "4i", 0.3346, 0, 0.2741], ["O", "4i", 0.1829, 0, 0.1611], ["O", "8j", 0.0894, 0.2725, 0.8337]], "relaxed_in": "r²SCAN", "before_relaxation": {"source": "a calculated one from the Alexandria database", "space_group": "C2/m", "cell": {"a": 10.462, "b": 6.043, "c": 7.329, "beta": 98.58}, "sites": [["Rb", "4i", 0.3118, 0, 0.7881], ["Pu", "2a", 0, 0, 0], ["As", "4i", 0.3621, 0, 0.2795], ["O", "4i", 0.1954, 0, 0.1717], ["O", "8j", 0.074, 0.2697, 0.8334]]}}, "values": {"formation_energy_eV_per_atom": -2.117, "energy_above_hull_meV_per_atom": 54, "cohesive_energy_eV_per_atom": 4.62, "band_gap_eV": 1.18, "gap_is_direct": false, "least_direct_gap_eV": 1.21, "density_g_per_cm3": 4.82, "volume_Å3_per_atom": 20.68, "magnetic_order": "ferromagnetic", "kind_of_order_is_decided_in_this_method": false, "net_moment_μB_per_formula_unit": 4.0, "formation_energy_with_spin_orbit_eV_per_atom": -2.127, "band_gap_with_spin_orbit_eV": 1.04, "dimensions_of_bonding": 3, "is_polar": false, "nearest_neighbours_Å": {"As–O": 1.76, "Pu–O": 2.23, "Rb–O": 3.0}, "neighbours": {"Rb": "9 O at 3.00 to 3.16 Å, 5 As at 3.47 to 3.81 Å and 3 Pu (1 at 3.76 and 2 at 3.78 Å)", "Pu": "6 O (2 at 2.23 and 4 at 2.24 Å) [PuO₆ octahedron, angles 86 to 94°]", "As": "3 O (2 at 1.76 and 1 at 1.77 Å) and 5 Rb at 3.47 to 3.81 Å", "O1": "1 As at 1.77 Å, 1 Pu at 2.23 Å and 3 Rb (2 at 3.02 and 1 at 3.11 Å)", "O2": "1 As at 1.76 Å, 1 Pu at 2.24 Å and 3 Rb (1 at 3.00, 1 at 3.01 and 1 at 3.16 Å)"}, "lowest_mixture_of_other_formulas": [{"formula": "RbAsO2", "space_group": "Pbcm", "share_of_atoms": 0.727, "formation_energy_eV_per_atom": -1.642, "structure_is_from": "the Materials Project"}, {"formula": "PuO2", "space_group": "Fm-3m", "share_of_atoms": 0.273, "formation_energy_eV_per_atom": -3.581, "structure_is_from": "the Materials Project"}], "energy_above_that_mixture_meV_per_atom": 54}, "notes_on_the_results": {"notes": ["The crystal's structure is within 0.1 Å of space group P-3m1.", "Through its 6 O, Pu shares corners with 6 As. Through its 3 O, As shares corners with 3 Pu. That count leaves out Rb.", "The formation energy is relative to bcc Rb, distorted δ-Pu (not its usual form, antiferromagnetic in r²SCAN, unlike the real metal), black As (not its usual form) and O₂ molecules.", "The magnetic order is undecided, since the lowest states are too close to rank with confidence.", "The gap depends on the order: in r²SCAN and on the same k-points, another state, with opposed spins and no net moment, has a gap that is 0.06 eV wider.", "The band gap is indirect, from the zone-boundary point k = (0.5, 0.5, −0.5) to the zone-boundary point k = (1, 0, −0.5). Both edges of the gap belong to the majority spin. The least direct gap within one spin lies at the zone-boundary point k = (1, 0, −0.5). r²SCAN puts the filled 5f levels of plutonium too high and the empty ones too low, so the real gap may be much wider than r²SCAN's, as it was by 1.5 to 2 eV in our tests of three dioxides. Here k is in the reciprocal axes of the conventional cell."]}, "run_times": {"relaxation_and_ground_state": ["The learned potential PET-OMat, first guess at the structure, which DFT may not use (11 atoms): 12 s on 4 vCPUs (AMD EPYC).", "r²SCAN single point, 10 runs (spin-polarised): from 23 s (11 atoms, 48 k-points, light settings) to 2.1 min (22 atoms, 18 k-points, light settings) on 4 vCPUs (Intel Xeon), summing to 9.4 min.", "r²SCAN single point, 8 runs (spin-polarised, light settings): from 11 s (22 atoms, 45 k-points) to 48 s (44 atoms, 12 k-points) on 16 vCPUs, summing to 3.2 min.", "r²SCAN relaxation, 9 runs (spin-polarised): from 18 s (22 atoms, 24 k-points, 2 steps) to 11 min (22 atoms, 24 k-points, 19 steps) on 16 vCPUs, summing to 36 min.", "r²SCAN single point with band energies, 3 runs (11 atoms, 216 k-points, spin-polarised): from 20 s (bands at 17 k-points) to 72 s (bands at 61 k-points) on 16 vCPUs, summing to 1.9 min.", "r²SCAN single point with band energies (11 atoms, 36 k-points, bands at 11 k-points, spin-polarised): 55 s on 4 vCPUs (Intel Xeon).", "r²SCAN+SOC single point with band energies, 2 runs (11 atoms, 36 k-points): 4.0 min (with a search for the band edges over many further k-points) and 4.7 min (bands at 11 k-points) on 16 vCPUs.", "Together these used 14 vCPU-hours."]}}